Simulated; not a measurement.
{"formula": "VNi2Al5", "space_group": "I4/mmm", "property": "orbital make-up of the electronic states", "method": {"name": "r²SCAN, with Löwdin's projections of the states", "program": "our DFT code", "known_error": "In our tests on 61 crystals, our DFT code and VASP agreed within 0.05 eV on a centre and 1 point on a share nine times in ten, but another choice of orbitals often changes a share by 10 to 60% of itself, and typically moves a centre by 0.1 eV, or by 0.3 for an early metal's d and 0.7 for a metal's p."}, "notes": ["Our DFT code projects the states on free atoms' orbitals, made orthogonal by Löwdin's method, and our own script averages over energy, so counts and shares are approximate.", "A shell's centre is the mean energy of the middle 80% of its filled states, over all its element's atoms, and its marks are the means around their 10% and 90% points. Its count includes its share of the bonds, so a formally empty shell has one too.", "Energies are from the Fermi level, and states are counted down to −12 eV, or −17 for V 3d and Al 3p. A shell may have gaps between its marks, so its centre is a mean and needn't be a level. Weight in a distant band can pull a mark far out, and the centre too.", "Densities of states are of both spins, and are converged to about 5%, except beside narrow peaks and in dips. Those at the Fermi level are averaged over about 0.1 eV, so beside a steep edge they take in its tail.", "The rest of the states lies in shells that aren't named, such as most elements' outer s, or in no orbital, as between the atoms. Most metals' empty p shells aren't projected on, so their neighbours' counts and shares take in part of that weight."], "values": {"filled_shells": {"V 3d": {"electrons_per_atom": 4.2, "centre_eV": -1.89, "lower_mark_eV": -4.4, "upper_mark_eV": -0.6}, "Ni 3d": {"electrons_per_atom": 9.0, "centre_eV": -2.69, "lower_mark_eV": -4.3, "upper_mark_eV": -1.3}, "Al 3p": {"electrons_per_atom": 2.3, "centre_eV": -4.57, "lower_mark_eV": -8.7, "upper_mark_eV": -1.5}}, "states_at_the_fermi_level_per_eV_per_atom": 0.36, "mean_states_per_eV_per_atom_in_ranges_from_the_fermi_level": {"−1.5 to 0 eV": 0.44, "−0.3 to 0 eV": 0.31, "0 to 0.3 eV": 0.46, "0 to 1.5 eV": 0.53}, "shares_at_the_fermi_level_percent": {"V 3d": 37, "Al 3p": 27, "Ni 3d": 23, "the rest": 13}, "states_at_the_fermi_level_per_eV_per_atom_of_its_element": {"V 3d": 1.04, "Ni 3d": 0.32, "Al 3p": 0.15}}, "structure": {"cell": {"a": 3.885, "c": 14.007}, "sites": [["V", "2a", 0, 0, 0], ["Ni", "4e", 0, 0, 0.2443], ["Al", "2b", 0, 0, 0.5], ["Al", "8g", 0, 0.5, 0.1424]], "relaxed_in": "r²SCAN", "starting_structure": "a calculated one from the Alexandria database"}, "ground_state": {"method": "r²SCAN", "program": "our DFT code", "energy_above_hull_meV_per_atom": 51, "magnetic_order": "none"}, "notes_on_the_results": {"notes": ["Within 1.5 eV of the Fermi level the density of states, per eV and atom and averaged over about 0.1 eV, is highest (0.95) at +0.65 eV. It stays above half of that from +0.38 to +0.93 eV. Within 1.5 eV of the Fermi level it is lowest (0.22) at −0.70 eV."]}, "run_times": {"this_property": ["Our DFT code, r²SCAN single point with density of states (8 atoms, 10×10×10 k-mesh, 18×18×18 k-mesh for the density of states): 15 s on 16 vCPUs (AMD EPYC)."]}}